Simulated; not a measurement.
{"formula": "Cu2Ga2Te3S", "space_group": "C2", "property": "Raman spectrum", "method": {"name": "harmonic modes at Γ, from force constants by displacements in r²SCAN+rVV10, and Born charges and Raman tensors by perturbation theory in r²SCAN, with Placzek's formula for a powder's areas at 532 nm and 300 K, off resonance", "program": "The DFT code, with our own scripts for the modes, their symmetries and their areas", "known_error": "In our tests on 40 insulators, half of 110 measured Raman lines were met within 1.4%, and nine in ten within 7%; the line of largest area was the one that is measured strongest in 8 of 10 crystals (whose spectra we took from memory), and no efficiency was set against a measured one."}, "notes": ["Strongest means of largest area. Widths aren't calculated, and a narrow line may stand taller.", "Only a few kinds of bond are examined in naming a mode's motion, so it may also stretch others.", "Copper's filled 3d levels lie too high in r²SCAN, which often makes the gap far too narrow, so the electrons' response may be several times too large.", "Stability away from Γ wasn't calculated.", "The values leave out spin–orbit coupling.", "The remaining notes are on the crystal's structure and ground state.", "r²SCAN+rVV10 puts Cu's and Ag's filled d levels too high, so such a compound's gap is typically 0.6 to 1.1 eV too narrow, and can close."], "caution": "Some of these results are doubtful; see the notes after them.", "values": {"lines_allowed_by_symmetry": 21, "strongest_line_cm-1": 156, "strongest_line_percent_of_area": 29, "strongest_line_efficiency_1e-9_per_cm_per_sr": 9200, "total_efficiency_1e-9_per_cm_per_sr": 32000, "lines": [{"frequency_cm-1": 62, "symmetry": "A", "area_percent_of_strongest": 2, "kinetic_energy_and_motion": "Te 45%, Cu 40%"}, {"frequency_cm-1": 65, "symmetry": "B", "area_percent_of_strongest": 4, "kinetic_energy_and_motion": "Te 47%, Cu 37%"}, {"frequency_cm-1": 80, "symmetry": "A", "area_percent_of_strongest": 15, "kinetic_energy_and_motion": "Te 55%, Ga 27%, Cu 18%"}, {"frequency_cm-1": 83, "symmetry": "B", "area_percent_of_strongest": 12, "kinetic_energy_and_motion": "Te 37%, Cu 34%, Ga 24%"}, {"frequency_cm-1": 88, "symmetry": "B", "area_percent_of_strongest": 5, "kinetic_energy_and_motion": "Te 38%, Ga 37%, Cu 18%"}, {"frequency_cm-1": 90, "symmetry": "A", "area_percent_of_strongest": 21, "kinetic_energy_and_motion": "Te 40%, Cu 35%, Ga 21%"}, {"frequency_cm-1": 143, "symmetry": "A", "area_percent_of_strongest": 11, "kinetic_energy_and_motion": "Cu 70%, Te 22%"}, {"frequency_cm-1": 146, "symmetry": "B", "area_percent_of_strongest": 1, "kinetic_energy_and_motion": "Cu 77%, Te 16%"}, {"frequency_cm-1": 155, "symmetry": "B", "area_percent_of_strongest": 13, "kinetic_energy_and_motion": "Te 60%, Cu 34%"}, {"frequency_cm-1": 156, "symmetry": "A", "area_percent_of_strongest": 100, "kinetic_energy_and_motion": "Te 59%, Cu 32%"}, {"frequency_cm-1": 165, "symmetry": "B", "area_percent_of_strongest": 16, "kinetic_energy_and_motion": "Te 57%, Cu 32%"}, {"frequency_cm-1": 171, "symmetry": "B", "area_percent_of_strongest": 5, "kinetic_energy_and_motion": "Te 62%, Ga 18%, Cu 15%"}, {"frequency_cm-1": 171, "symmetry": "A", "area_percent_of_strongest": 13, "kinetic_energy_and_motion": "Cu 52%, Te 46%"}, {"frequency_cm-1": 184, "symmetry": "A", "area_percent_of_strongest": 67, "kinetic_energy_and_motion": "Ga 51%, Cu 30%"}, {"frequency_cm-1": 198, "symmetry": "B", "area_percent_of_strongest": 6, "kinetic_energy_and_motion": "Ga 57%, Te 42%"}, {"frequency_cm-1": 207, "symmetry": "A", "area_percent_of_strongest": 3, "kinetic_energy_and_motion": "Ga 68%, Te 31%"}, {"frequency_cm-1": 213, "symmetry": "A", "area_percent_of_strongest": 2, "kinetic_energy_and_motion": "Ga 68%, Te 32%"}, {"frequency_cm-1": 218, "symmetry": "B", "area_percent_of_strongest": 1, "kinetic_energy_and_motion": "Ga 73%, Te 27%"}, {"frequency_cm-1": 285, "symmetry": "B", "area_percent_of_strongest": 21, "kinetic_energy_and_motion": "S 84%; stretches Cu–S"}, {"frequency_cm-1": 306, "symmetry": "A", "area_percent_of_strongest": 27, "kinetic_energy_and_motion": "S 77%, Ga 19%; stretches Ga–S and Cu–S"}, {"frequency_cm-1": 309, "symmetry": "B", "area_percent_of_strongest": 5, "kinetic_energy_and_motion": "S 82%, Ga 17%; stretches Ga–S"}], "optical_modes_by_where_symmetry_allows_them": {"Raman and infrared": "10A + 11B"}, "mean_electronic_permittivity": 10.68}, "structure": {"cell": {"a": 12.885, "b": 5.837, "c": 5.816, "beta": 116.17}, "sites": [["Cu", "4c", 0.113, 0, 0.8357], ["Ga", "4c", 0.1194, 0.4545, 0.3866], ["Te", "2a", 0, 0.7312, 0], ["Te", "4c", 0.2495, 0.7221, 0.7656], ["S", "2b", 0, 0.2252, 0.5]], "relaxed_in": "r²SCAN+rVV10", "starting_structure": "a calculated one, made by putting other elements into a structure from the Materials Project or the Crystallography Open Database and relaxing it with the learned potential PET-OMat"}, "ground_state": {"method": "r²SCAN+rVV10", "program": "dft", "energy_above_hull_meV_per_atom": 29, "magnetic_order": "none"}, "notes_on_the_results": {"notes": ["The line at 184 cm⁻¹ is 67% as strong as the strongest, so the calculation's error could make them change places.", "In the vibration at 156 cm⁻¹, with the largest move of an atom taken as 0.1 Å, the first-order changes of length include +0.04 Å for Cu–S (2.27 Å long), +0.02 Å for Ga–S (2.34 Å long), −0.13 to −0.02 Å for Cu–Te (2.55 to 2.59 Å long, and changing most at 2.56) and +0.05 to +0.07 Å for Ga–Te (2.61 to 2.64 Å long, and changing most at 2.64).", "With a least direct gap of only 0.81 eV in r²SCAN+rVV10, the Raman strengths are rough, and in our test a gap of 1.2 eV gave ZnO the wrong strongest line. They grow fast as a gap narrows, so any error in the gap shows in them, and a laser of 2.33 eV that is near the real gap, or above it, gives other strengths, by resonance.", "Polar modes are given at their transverse frequencies, with only the Raman area that is scattered within about 15 cm⁻¹ of those. Their longitudinal and oblique waves scatter at other frequencies, up to 329 cm⁻¹, and are left out of the lines, the total and the shares."]}, "run_times": {"this_property": ["r²SCAN+rVV10 finite-difference Γ-point phonons with their ground state (8 atoms, 135 k-points): 3.4 min on 16 vCPUs (AMD EPYC).", "r²SCAN DFPT permittivity and Born charges with their ground state (8 atoms, 135 k-points, 320-point k-mesh for the density and further k-points of its own for the field's response): 3.1 min on 16 vCPUs (AMD EPYC).", "r²SCAN DFPT Raman tensors and χ⁽²⁾ with their ground state (8 atoms, 4×4×4 k-mesh, 9×9×9 k-mesh for the density and further k-points of its own for the field's response): 27 min on 16 vCPUs (AMD EPYC).", "Together these used 8.8 vCPU-hours."]}}